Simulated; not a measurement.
{"formula": "Rb3Br2Cl", "space_group": "Immm", "property": "Bader charges", "method": {"name": "r²SCAN+rVV10, with Bader's analysis of the density", "program": "our DFT code", "known_error": "In our tests on over 100 crystals, our DFT code's and VASP's mean charges of an element differed by 0.01 e in the median, and by about 0.3 e at most, in perchlorates, where our DFT code's match a calculation with all the electrons."}, "notes": ["A Bader charge is not an oxidation state: in a salt it's usually smaller, and in an alloy it also counts how the atoms share the space.", "Our own script averages the atoms' charges, and gives any maximum of the density on a bond between two like atoms of a non-metal or metalloid to those atoms.", "The remaining notes are on the crystal's structure and ground state.", "The gap of a halide in r²SCAN+rVV10 is typically 25 to 35% too narrow, by our tests."], "structure": {"cell": {"a": 4.766, "b": 6.757, "c": 14.318}, "sites": [["Rb", "2a", 0, 0, 0], ["Rb", "4i", 0, 0, 0.3411], ["Br", "4j", 0.5, 0, 0.1689], ["Cl", "2d", 0.5, 0, 0.5]], "relaxed_in": "r²SCAN+rVV10", "starting_structure": "a calculated one from the Alexandria database"}, "values": {"mean_charges_e": {"Rb": 0.84, "Br": -0.83, "Cl": -0.86}, "mean_basin_volumes_Å3": {"Rb": 29.4, "Br": 48.1, "Cl": 41.4}}, "ground_state": {"method": "r²SCAN+rVV10", "program": "our DFT code", "energy_above_hull_meV_per_atom": 8, "magnetic_order": "none"}, "run_times": {"this_property": ["Our DFT code, r²SCAN+rVV10 single point with Bader charges (6 atoms, 160 k-points): 22 s on 4 vCPUs (Intel Xeon)."]}}